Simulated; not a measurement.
{"formula": "BaLaMg2In2", "space_group": "P-3m1", "property": "optical response and colour of a metal", "method": {"name": "r²SCAN", "program": "dft", "known_error": "In our tests on 21 metals, its reflectance near 633 nm missed the measured one by 4 percentage points in the median, but by 19 to 28 in copper, TiN and AuAl₂, and in an earlier test by 38 in VN."}, "notes": ["The spectrum is that of independent particles, without local fields or spin–orbit coupling. The free electrons' damping isn't calculated, but taken as 0.1 eV. The transitions between bands are smeared by 0.1 eV, and their lifetimes, which would smooth peaks and dips, are left out.", "A reflectance is a flat surface's at normal incidence, and the colour is that of its mirror reflection in daylight. They and ε are means over polarisations. The film is free-standing and has that mean ε, and the sunlight is AM1.5G. The sphere is far smaller than the wavelength, and a value for a range is a mean over photon energy. The dip is the lowest clear local minimum from 390 to 750 nm, and its place is only rough.", "r²SCAN misplaces the f levels of La, so the transitions from or to them are unreliable.", "The lowest plasmon is taken as the first energy at which ε₁ rises through zero with an ε₂ under 2, or under 5 if that zero is sharp. The strongest peak of energy loss can lie far higher. Over 8 eV ε₁ often grazes zero, so the plasmon can be many eV wide, and another zero could have counted. Its energy hasn't been tested against measurement."], "values": {"unscreened_plasma_energy_of_free_electrons_eV": 2.52, "least_unscreened_plasma_energy_over_polarisations_eV": 1.43, "polarisation_of_plasmon_and_onset": "across c", "lowest_plasmon_eV": 10.41, "interband_onset_eV": null, "reflectance_percent": {"450 nm": 55, "550 nm": 54, "633 nm": 54, "650 nm": 53}, "permittivity_at_633_nm": {"ε1": 1.2, "ε2": 22}, "dip_in_reflectance": {"wavelength_nm": 700, "reflectance_percent": 51}, "interband_ε2": {"0.5 eV": 17, "0.75 eV": 21, "1 eV": 26, "1.25 eV": 21, "1.5 eV": 25, "2 eV": 21, "3 eV": 9.8, "5 eV": 4.6}, "colour_CIELAB": {"L*": 78, "a*": 2, "b*": -1, "C*": 2}, "sunlight_absorbed_by_an_opaque_piece_percent": 46, "daylight_through_a_10_nm_film_percent": 26, "width_of_hyperbolic_range_eV": 0.0, "absorption_of_a_small_sphere_in_water_um2_per_um3": {"400 to 700 nm": 19, "700 to 1350 nm": 5.3}, "mean_interband_ε2_from_800_to_2500_nm": 22}, "structure": {"cell": {"a": 5.135, "c": 8.465}, "sites": [["Ba", "1a", 0, 0, 0], ["La", "1b", 0, 0, 0.5], ["Mg", "2d", "1/3", "2/3", 0.3102], ["In", "2d", "1/3", "2/3", 0.7036]], "relaxed_in": "r²SCAN", "starting_structure": "a calculated one from the Alexandria database"}, "ground_state": {"method": "r²SCAN", "program": "dft", "energy_above_hull_meV_per_atom": 6, "magnetic_order": "none"}, "notes_on_the_results": {"notes": ["The free electrons' plasma energy is 2.52 eV (2.9 across c and 1.4 along c). The plasmon is given for light polarised across c, where the crystal conducts best. That polarisation's ε₁ first rises through zero at 0.52 eV, but with an ε₂ of 30 that is too damped to count as a plasmon. The lowest zero that is sharp, or has little loss, is the plasmon at 10.41 eV.", "Up to 8 eV, the mean ε₂ of the transitions between bands has local peaks of 27 at 1.1 eV and 9.3 at 4.0 eV. For light polarised across c, the ε₂ of the transitions between bands is already over 1 at 0.3 eV, the lowest energy that is looked at, so no onset is given. A clear window, in which it stays under 1 just above the plasmon, is looked for only where the plasmon lies under 5 eV.", "At 633 nm, by axis, ε is −0.20 + 19i across c and 4.0 + 27i along c. Depending on the polarisation, it reflects 53% across c and 57% along c, a contrast of 4 points.", "Between 0.5 and 5 eV, a small sphere of it in water absorbs with its most prominent peak at 3.20 eV, where its cross-section for each volume is 51 μm² per μm³ and ε is −2.1 + 4.2i for the polarisation that absorbs most. By 5 eV that cross-section has risen further, to 111. The sphere's plasmon needs ε₁ near −3.5 and a small ε₂.", "From 3.36 eV to 3.89 eV, ε₁ is negative for one polarisation and positive for another, and that is the widest of several such stretches. But to count as hyperbolic it has to be larger in size than ε₂ in both, and no such range is 0.05 eV wide. Within that stretch it comes nearest at 3.53 eV, where ε is −1.7 + 6.7i across c and 1.4 + 5.5i along c."]}, "run_times": {"this_property": ["r²SCAN single point with independent-particle optics (6 atoms, 375 k-points, 104 bands, k·p interpolation between the k-points): 53 s on 4 vCPUs (AMD EPYC)."]}}